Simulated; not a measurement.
{"material": "amorphous In₉₅Hf₅ oxide", "family": "amorphous oxide semiconductors", "design": {"base": "In", "second": "Hf", "second_percent": 5, "third": null, "third_percent": 0, "fourth": null, "fourth_percent": 0}, "nominal_atomic_percent": {"Hf": 1.98, "In": 37.62, "O": 60.4}, "method": "The learned potential PET-MAD-S 1.6 cooled 6 melts of about 101 atoms (starting temperature 3200 to 3600 K) at 73 to 630 K/ps, with its pressure corrected to DFT's, to 45% of their starting temperature, and then to 300 K in a few ps. r²SCAN+rVV10 then relaxed each glass's atoms and volume at 0 K. Springs kept the hot anions from pairing. So fast a quench leaves more disorder than a real glass has, and the composition may really crystallise or unmix. VASP then calculated the cells in r²SCAN+rVV10 at one k-point, without spin. A cell counts as relaxed if no force is over 0.15 eV/Å. A learned potential proposes how the ions follow a strain or a field, and directions in which it slides are pinned. That can leave one cell's modulus a fifth too high. The moduli are Voigt's averages, an upper bound. Neighbours are counted within 1.32 times the cation's usual distance to its three nearest anions, and their means are over the cations. The mean bond length averages each kind of bond's median. The formation energy is from the elements' crystals and molecules, whose runs had their own cutoff and k-meshes, with no correction. The electrons' responses are plain r²SCAN's. ε∞ is from our DFT code, by perturbation theory on a 3×3×3 mesh, with the cells as VASP had relaxed them. The ions' part of κ is VASP's, with Born charges from a finite field at one k-point. The spectrum is VASP's, of independent electrons on a 3×3×3 mesh, with the empty bands raised by HSE06's shift. Tauc's line is fitted where α is 30,000 to 200,000 per cm, and no gap is given where it ends well below the cells' lowest transitions. The index is at 633 nm, from our DFT code's ε∞, with that spectrum's dispersion.", "check_against_measurements": {"summary": "Against measurements on dense films and bulk glasses of oxides and oxynitrides, this method's mean error, and its root-mean-square error in a change, were: density 1% low and 5% (45 cases); Young's modulus 18% low and 21% (29 cases); index 1% high and 3% (34 cases); dielectric constant κ 3% low and 37% (76 cases); Tauc gap 13% low and 23% (31 cases, and 1 with no value). Over amorphous materials of all sorts, they were 1% high and 2% for 50 bond lengths, and 1% high and 13% for 53 coordination numbers. No formation energy or thermal conductivity was compared. Those cases had ε∞ from VASP's finite field at one k-point, so the index and κ with our DFT code's ε∞ haven't been compared with measurements.", "properties": {"density": {"bar": "met", "least_change_taken_as_resolved": "12%"}, "Young's modulus": {"bar": "missed, with an error in a change of 21% (23% among films), against a bar of 11% and 64% for predicting no change", "least_change_taken_as_resolved": "26%"}, "refractive index": {"bar": "missed, with an error in a change of 4.1% among films, against a bar of 3.5% and 19% for predicting no change", "least_change_taken_as_resolved": "7%"}, "dielectric constant κ": {"bar": "missed, with an error in a change of 37% (45% among films), against a bar of 15% and 90% for predicting no change", "least_change_taken_as_resolved": "57%"}, "mean bond length": {"bar": "missed, with an error in a change of 2.7% among films, against a bar of 2% and 22% for predicting no change", "least_change_taken_as_resolved": "4%"}, "mean coordination number": {"bar": "missed, with an error in a change of 13% (15% among films), against a bar of 10% and 69% for predicting no change", "least_change_taken_as_resolved": "17%"}}}, "density_g_per_cm3": {"mean": 6.995, "standard_error": 0.053, "cells": 6}, "youngs_modulus_gpa": {"mean": 106.153, "standard_error": 5.562, "cells": 6}, "refractive_index": {"mean": 2.198, "standard_error": 0.003, "cells": 4}, "static_dielectric_constant": {"mean": 17.559, "standard_error": 1.058, "cells": 4}, "mean_coordination": {"mean": 5.6, "standard_error": 0.041, "cells": 6}, "mean_bond_length_angstrom": {"mean": 2.152, "standard_error": 0.002, "cells": 6}, "formation_energy_ev_per_atom": {"mean": -1.88, "standard_error": 0.007, "cells": 6}, "reuss_lower_bound_on_youngs_modulus_gpa": 93.655, "neighbours": {"Hf": {"O": {"number": 6.167, "median_distance_angstrom": 2.104}}, "In": {"O": {"number": 5.57, "median_distance_angstrom": 2.155}}, "O": {"Hf": {"number": 0.202, "median_distance_angstrom": 2.104}, "In": {"number": 3.47, "median_distance_angstrom": 2.155}}}, "notes_on_the_results": {"remarks": ["3 of the 6 melts showed Bragg peaks at first, and ended amorphous only when cooled again, faster.", "HSE06's highest filled and lowest empty levels at Γ, which may be a defect's, lie 2.17, 2.22, 2.00, 2.24 eV apart in the cells. It puts the six levels on each side of the gap 1.05 eV further apart, on average, than r²SCAN does.", "No Tauc gap is given, since the fitted line ends below the cells' lowest transitions.", "The cells' own indices are 2.190, 2.207, 2.197, 2.196, and those cells' mean density is 7.036 g/cm³."]}, "run_times": ["r²SCAN response to a field in our DFT code, 4 runs (101 atoms): 33 to 40 s each on one H100."]}